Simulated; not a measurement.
{"material": "Two layers of CdI₂-type CaCl₂, parallel", "series": ["One layer on CdI₂-type CaCl₂, parallel, on a common lattice: the upper layer changes", "CdI₂-type CaCl₂ on one layer, parallel, on a common lattice: the lower layer changes", "Bilayers of one compound, octahedral (T), with a centre of inversion: the compound changes"], "method": "Plane-wave PAW DFT in VASP, with static nuclei and a dipole correction, for a free-standing stack. It's relaxed in r²SCAN+rVV10 at 380 eV and 9×9 k-points, and again in each of rev-vdW-DF2, optB86b-vdW and LDA, on that method's own lattice. The lattice is the lone layer's. HSE06-D3(BJ) gives single points on the r²SCAN+rVV10 structures, at 350 eV and 6×6 k-points. Levels are generalised Kohn–Sham ones, on the mesh and the lines of symmetry, or for HSE06 on its mesh and at the main method's edges and valleys. Spin–orbit coupling is left out unless it's named, and starts with spin were tried in r²SCAN+rVV10. Each layer's type of structure is assumed, and it may never have been made in that form. The whole upper layer is shifted along the cell's long diagonal, and at each shift only its mean place in the plane is held. Each stacking keeps its symmetry, which in the hollows is threefold. Barriers and stresses are read from a Fourier series through those energies and slopes. Real bilayers switch by moving their walls, so the barrier gives no coercive field. The FFT grids are set by hand, so that compared runs share them, and VASP warns wherever one is under its accurate size.", "definitions": "In the eclipsed stacking the facing anions lie over each other, and the hollow ones are a third and two thirds of the cell's long diagonal from it. A stacking's letters are its planes' sites from the bottom, with capitals for the anions and a space between layers. Two layers are parallel if the sites run the same way from the first plane of each to its second. The binding energy is against the layers alone on the same lattice, per area of one interface, and a spacing is between the facing planes of atoms.", "known_errors": ["Against measurements, r²SCAN+rVV10's mean absolute error, as a share of their mean, is 16% for the steps of BN's and four dichalcogenides' parallel stacks of 2 to 6 layers (chiefly Wang et al., arXiv:2108.07659, and Cao et al., arXiv:2407.20303; 14 values, mostly too low; 18% in changes between like cases, with 13 of 16 the right way; mark met); 2.8% for a BN bilayer's steps up to 1.7 GPa (arXiv:2609.30491; 5 values, mostly too high; 13% in changes between like cases, with 10 of 10 the right way; mark met); 6% for the splittings at K between the layers of WSe₂ (2 values; 36% in changes between like cases, with 1 of 1 the right way; mark met); 7% for bilayers' shear modes (10 values, mostly too low; 29% in changes between like cases, with 4 of 4 the right way; mark met); 6% for their breathing modes (7 values, mostly too low; 48% in changes between like cases, with 5 of 5 the right way; mark met); 51% for a shear wall's width in WS₂ (Weston et al., arXiv:1911.12664, who don't define it; 1 value, too high; mark missed); 0.3% for hexagonal layers' lattice constants, against their bulk crystals' (11 values, mostly too high; 2.2% in changes between like cases, with 53 of 53 the right way; mark met); 1.6% for the distances between layers' middles, against their bulk crystals' (13 values, mostly too high; 3.4% in changes between like cases, with 67 of 67 the right way; mark met). The marks are our own, and were set beforehand.", "Barriers and binding energies weren't checked against measurements. In an early sample of these bilayers, the bridge's energy differs from the RPA's by 6% (40 cases, and 30% at worst) in r²SCAN+rVV10, and by 77% (40 cases, mostly above, and 124% at worst) in HSE06-D3(BJ). Neither the RPA nor HSE06-D3(BJ) has its own spacings, on which that energy depends steeply.", "The LDA has no long-range dispersion. Its binding energies in an early sample of bilayers differ from r²SCAN+rVV10's by 34% (144 cases, mostly below, and 50% at worst).", "In an early sample, Quantum ESPRESSO differs from VASP by 7% (47 cases, mostly below, and at worst −9.9 against +1.9 mV) in the step, and 11% (56 cases, mostly below, and 18% at worst) in the bridge's energy. Each such percentage is the sum of the differences' sizes over the sum of the values'. A later case can differ by more than the sample's worst.", "A Janus layer's own step differs between the codes through Quantum ESPRESSO's potentials, which were made for PBE. In one MoSSe layer its step is 11% under VASP's with PseudoDojo's and 5% over with SG15's, while harder potentials move VASP's by under 2%.", "Band edges and gaps weren't checked against measurements. These methods' gaps, HSE06's included, are usually under a free layer's quasiparticle gap."], "layers_from_the_bottom": [{"layer": "CdI₂-type CaCl₂", "structure": "octahedral (T)", "r²SCAN+rVV10": {"own_lattice_constant_A": 4.075, "strain_percent": 0.0, "size_of_its_own_step_V": 0.0}}], "symmetry": "The pair has a centre of inversion at every shift, so no stacking has a dipole, and it isn't a sliding ferroelectric.", "lattice_constant_A": {"r²SCAN+rVV10": 4.075, "rev-vdW-DF2": 4.076, "optB86b-vdW": 4.066, "LDA": 3.986}, "binding_energy_in_the_lower_hollow_meV_per_A2": {"r²SCAN+rVV10": 9.99, "LDA": 7.4}, "stackings": {"first hollow": {"sites": "AbC AbC", "spacing_A": {"r²SCAN+rVV10": 2.969, "rev-vdW-DF2": 2.973, "optB86b-vdW": 2.96, "LDA": 2.805}, "upward_force_left_on_the_upper_layer_eV_per_A_per_cell": {"HSE06-D3(BJ)": -0.04}, "shear_mode_of_rigid_layers_per_cm": {"r²SCAN+rVV10": 20.1, "rev-vdW-DF2": 19.3, "optB86b-vdW": 20.1, "LDA": 21.0}, "breathing_mode_of_rigid_layers_per_cm": {"r²SCAN+rVV10": 38.6, "rev-vdW-DF2": 37.5, "optB86b-vdW": 38.8, "LDA": 41.4}, "gap_eV": {"r²SCAN+rVV10": 6.089, "rev-vdW-DF2": 5.44, "rev-vdW-DF2 with spin–orbit coupling": 5.432, "optB86b-vdW": 5.485, "LDA": 5.2, "HSE06": 7.094}, "valence_and_conduction_edges_against_the_vacuum_above_eV": {"r²SCAN+rVV10": [-8.42, -2.331], "rev-vdW-DF2": [-8.169, -2.73], "rev-vdW-DF2 with spin–orbit coupling": [-8.161, -2.73], "optB86b-vdW": [-8.147, -2.662], "LDA": [-8.138, -2.938], "HSE06": [-8.994, -1.9]}, "their_places": {"r²SCAN+rVV10": ["0.19 of the way from Γ to K, with 50% and 50% on the layers from the bottom", "M, with 50% and 50% on the layers from the bottom"], "rev-vdW-DF2 with spin–orbit coupling": ["0.19 of the way from Γ to K, with 50% and 50% on the layers from the bottom", "M, with 50% and 50% on the layers from the bottom"], "HSE06": ["0.19 of the way from Γ to K, with 50% and 50% on the layers from the bottom", "M, with 50% and 50% on the layers from the bottom"]}}, "second hollow": {"sites": "AbC BcA", "energy_over_the_first_hollow_meV_per_cell": {"r²SCAN+rVV10": -13.64, "rev-vdW-DF2": -11.26, "optB86b-vdW": -11.57, "LDA": -14.96, "HSE06-D3(BJ)": -14.51}, "spacing_A": {"r²SCAN+rVV10": 2.895, "rev-vdW-DF2": 2.908, "optB86b-vdW": 2.894, "LDA": 2.731}, "upward_force_left_on_the_upper_layer_eV_per_A_per_cell": {"HSE06-D3(BJ)": -0.037}, "shear_mode_of_rigid_layers_per_cm": {"r²SCAN+rVV10": 25.1, "rev-vdW-DF2": 23.6, "optB86b-vdW": 24.5, "LDA": 26.9}, "breathing_mode_of_rigid_layers_per_cm": {"r²SCAN+rVV10": 40.2, "rev-vdW-DF2": 38.6, "optB86b-vdW": 39.9, "LDA": 43.3}, "gap_eV": {"r²SCAN+rVV10": 6.077, "rev-vdW-DF2": 5.43, "rev-vdW-DF2 with spin–orbit coupling": 5.422, "optB86b-vdW": 5.47, "LDA": 5.171, "HSE06": 7.081}, "valence_and_conduction_edges_against_the_vacuum_above_eV": {"r²SCAN+rVV10": [-8.416, -2.339], "rev-vdW-DF2": [-8.168, -2.738], "rev-vdW-DF2 with spin–orbit coupling": [-8.16, -2.738], "optB86b-vdW": [-8.145, -2.675], "LDA": [-8.131, -2.96], "HSE06": [-8.989, -1.908]}, "their_places": {"r²SCAN+rVV10": ["0.19 of the way from Γ to K, with 50% and 50% on the layers from the bottom", "M, with 50% and 50% on the layers from the bottom"], "rev-vdW-DF2 with spin–orbit coupling": ["0.19 of the way from Γ to K, with 50% and 50% on the layers from the bottom", "M, with 50% and 50% on the layers from the bottom"], "HSE06": ["0.19 of the way from Γ to K, with 50% and 50% on the layers from the bottom", "M, with 50% and 50% on the layers from the bottom"]}}, "bridge": {"sites": "midway between the hollows", "energy_over_the_first_hollow_meV_per_cell": {"r²SCAN+rVV10": 9.8, "LDA": 8.88, "HSE06-D3(BJ)": 14.43}, "spacing_A": {"r²SCAN+rVV10": 3.093, "LDA": 2.935}, "upward_force_left_on_the_upper_layer_eV_per_A_per_cell": {"HSE06-D3(BJ)": -0.039}}, "eclipsed": {"sites": "AbC CaB", "energy_over_the_first_hollow_meV_per_cell": {"r²SCAN+rVV10": 57.36, "rev-vdW-DF2": 54.74, "optB86b-vdW": 63.29, "LDA": 46.72, "HSE06-D3(BJ)": 81.89}, "spacing_A": {"r²SCAN+rVV10": 3.712, "rev-vdW-DF2": 3.674, "optB86b-vdW": 3.647, "LDA": 3.539}, "upward_force_left_on_the_upper_layer_eV_per_A_per_cell": {"HSE06-D3(BJ)": -0.037}}}, "sliding_between_the_hollows": {"methods_agree_on_the_lower_hollow": "yes", "barrier_from_the_lower_hollow_meV_per_cell": {"r²SCAN+rVV10": 24.01, "LDA": 24.55}, "barrier_from_the_lower_hollow_meV_per_A2": {"r²SCAN+rVV10": 1.669, "LDA": 1.784}, "barrier_from_the_higher_hollow_meV_per_cell": {"r²SCAN+rVV10": 10.36, "LDA": 9.59}, "largest_shear_stress_out_of_the_lower_hollow_MPa": {"r²SCAN+rVV10": 331.0, "rev-vdW-DF2": 295.0, "optB86b-vdW": 319.0, "LDA": 362.0}}, "r²SCAN+rVV10_along_the_long_diagonal": {"shift_from_the_eclipsed_stacking_A": [0.0, 1.176, 2.353, 2.941, 3.529, 4.117, 4.705, 5.882], "energy_meV_per_cell": [57.36, 38.74, 0.0, 7.21, 9.8, -1.03, -13.64, 36.86], "spacing_A": [3.712, 3.434, 2.969, 3.049, 3.093, 3.005, 2.895, 3.419]}, "r²SCAN+rVV10_structure_in_the_second_hollow": {"cell_A": [[3.5289, -2.0374, 0.0], [3.5289, 2.0374, 0.0], [0.0, 0.0, 23.0]], "fractional_positions": {"Cl": "0.0000 0.0000 0.3146; 0.6667 0.6667 0.4371; 0.3333 0.3333 0.5629; 0.0000 0.0000 0.6854", "Ca": "0.3333 0.3333 0.3760; 0.6667 0.6667 0.6240"}}, "run_times": ["r²SCAN+rVV10 relaxation in VASP, 6 runs (3 to 6 atoms): 56 to 513 s each on 8 vCPUs (AMD EPYC, Intel Xeon).", "r²SCAN+rVV10 relaxation in VASP, 6 runs (6 atoms): 294 to 465 s each on 16 vCPUs (AMD EPYC).", "r²SCAN+rVV10 single point and bands in VASP, 2 runs (6 atoms): 179 to 225 s each on 16 vCPUs (AMD EPYC).", "r²SCAN+rVV10 single points in VASP, 2 runs (6 atoms): 298 to 406 s each on 8 vCPUs (AMD EPYC).", "rev-vdW-DF2 relaxation in VASP, 10 runs (3 to 6 atoms): 34 to 240 s each on 8 vCPUs (AMD EPYC, Intel Xeon).", "rev-vdW-DF2 single point and bands in VASP, 2 runs (6 atoms): 88 to 100 s each on 8 vCPUs (AMD EPYC).", "rev-vdW-DF2 single point and bands with spin–orbit coupling in VASP, 2 runs (6 atoms): 317 to 318 s each on 16 vCPUs (AMD EPYC).", "rev-vdW-DF2 single points in VASP, 2 runs (6 atoms): 206 to 479 s each on 8 vCPUs (AMD EPYC).", "optB86b-vdW relaxation in VASP, 10 runs (3 to 6 atoms): 31 to 356 s each on 8 vCPUs (AMD EPYC, Intel Xeon).", "optB86b-vdW single point and bands in VASP, 2 runs (6 atoms): 105 to 107 s each on 8 vCPUs (AMD EPYC, Intel Xeon).", "optB86b-vdW single points in VASP, 2 runs (6 atoms): 274 to 298 s each on 8 vCPUs (AMD EPYC).", "LDA relaxation in VASP, 10 runs (3 to 6 atoms): 28 to 235 s each on 8 vCPUs (AMD EPYC).", "LDA single point and bands in VASP, 2 runs (6 atoms): 119 to 125 s each on 8 vCPUs (AMD EPYC).", "LDA single points in VASP, 2 runs (6 atoms): 125 to 235 s each on 8 vCPUs (AMD EPYC, Intel Xeon).", "HSE06-D3(BJ) single point in VASP, 4 runs (6 atoms): 257 to 496 s each on 32 vCPUs (AMD EPYC).", "r²SCAN+rVV10 single points with spin in VASP, 2 runs (6 atoms): 551 to 638 s each on 8 vCPUs (AMD EPYC).", "r²SCAN+rVV10 single points of the layers, together and alone, in VASP, 2 runs (6 atoms): 170 to 328 s each on 8 vCPUs (AMD EPYC)."]}